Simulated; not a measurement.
{"formula": "K2Na2W3MoO12", "space_group": "Amm2", "property": "relaxed structure and formation energy", "method": {"name": "r²SCAN+U (U = 3 eV on W and 2.7 eV on Mo)", "program": "dft", "known_error": "On oxides and halides with a U in our tests, it missed measured formation enthalpies by 0.03 eV per atom and volumes by 1% on average. Its competing phases and elements may have used any of our builds. Put on one zero, their energies agreed within 0.13 meV per atom in nine of ten, but about one magnetic run in fifty ended in another state."}, "notes": ["A learned potential took the relaxation's first steps, and DFT finished it. No distortion of lower symmetry was looked for, except any that an order of spins or orbitals brings, so the crystal may be unstable against one.", "The values with spin–orbit coupling rest on a further run, with no atom moved and the spins started along c. All the others leave it out.", "The hull is built from a list of measured and predicted phases of these elements, in the same method. Most of those were relaxed by a learned potential and then loosely by DFT, which in a few left the potential's cell as it was.", "The energies of the metals with a U, and of O₂, F₂ and Cl₂, each have a shift that is fitted to measured formation enthalpies.", "The states at the Fermi level are averaged over about 0.1 eV.", "A label such as W1 counts that element's sites, in the structure's order.", "The formation energy is relative to bcc K, bcc Na, W's fitted energy, Mo's fitted energy and O₂'s fitted energy.", "Our list of phases has no other structure of this formula, so none was compared.", "The relaxed crystal is itself among the listed phases, one from the Materials Project.", "The formation energy isn't corrected for spin–orbit coupling.", "The magnetic orders were compared without spin–orbit coupling, which is strong on W, and can change which is lowest.", "r²SCAN+U can choose the wrong magnetic order, or give one to a crystal that really has none.", "With a U, an order of the d orbitals can distort a crystal far more than it really does."], "caution": "Some of these results are doubtful; see the notes after them.", "values": {"formation_energy_eV_per_atom": -2.212, "energy_above_hull_meV_per_atom": 31, "band_gap_eV": 0.0, "states_at_fermi_level_per_eV_per_atom": 0.06, "unenhanced_sommerfeld_coefficient_mJ_per_K2_per_mol_of_atoms": 0.14, "density_g_per_cm3": 6.59, "volume_Å3_per_atom": 12.15, "magnetic_order": "ferrimagnetic", "kind_of_order_is_decided_in_this_method": false, "net_moment_μB_per_formula_unit": 2.57, "band_gap_with_spin_orbit_eV": 0.0, "states_at_fermi_level_with_spin_orbit_per_eV_per_atom": 0.06, "dimensions_of_bonding": 3, "is_polar": true, "nearest_neighbours_Å": {"W–O": 1.86, "Mo–O": 1.96, "Na–O": 2.67, "K–O": 2.77}, "neighbours": {"K": "12 O at 2.77 to 2.82 Å [KO₁₂ cuboctahedron]", "Na": "12 O at 2.67 to 2.84 Å [NaO₁₂ cuboctahedron]", "W1, W2 and W6": "6 O at 1.86 to 2.05 Å [WO₆ octahedron]", "W3, W4 and W5": "6 O at 1.87 to 2.04 Å [WO₆ octahedron]", "Mo1 and Mo2": "6 O at 1.96 to 2.09 Å [MoO₆ octahedron]", "O1 and O3": "2 W at 1.91 to 2.05 Å (180° apart) and 4 K at 2.79 to 2.80 Å", "O2 and O4": "2 W at 1.88 to 1.99 Å (180° apart) and 4 Na at 2.84 Å", "O5 and O7": "1 W at 1.87 to 1.89 Å, 1 Mo at 2.07 to 2.09 Å (W–O–Mo 180°) and 4 K at 2.77 Å", "O6 and O8": "1 W at 1.86 to 1.87 Å, 1 Mo at 2.01 to 2.03 Å (W–O–Mo 180°) and 4 Na at 2.73 Å", "O9 and O10": "1 W at 1.87 to 1.88 Å, 1 Mo at 2.06 to 2.07 Å (W–O–Mo 179°), 2 Na at 2.73 to 2.74 Å and 2 K at 2.80 to 2.81 Å", "O11, O12, O13, O14 and O15": "2 W at 1.92 to 2.02 Å (178 to 180° apart), 2 Na at 2.70 to 2.84 Å and 2 K at 2.81 to 2.82 Å", "O16": "2 Mo at 1.96 and 1.97 Å (178° apart), 2 Na at 2.67 Å and 2 K at 2.79 Å"}, "shortest_distances_of_other_pairs_Å": {"Na–Mo": 3.34, "Na–W": 3.36, "K–Mo": 3.39, "K–W": 3.41, "Na–Na": 3.78, "W–W": 3.88, "W–Mo": 3.89, "K–Na": 3.89, "K–K": 3.9, "Mo–Mo": 3.93}, "lowest_mixture_of_other_formulas": [{"formula": "K2WO4", "space_group": "C2/m", "share_of_atoms": 0.35, "formation_energy_eV_per_atom": -2.314, "structure_is_from": "the Materials Project"}, {"formula": "Na2WO4", "space_group": "Fd-3m", "share_of_atoms": 0.35, "formation_energy_eV_per_atom": -2.284, "structure_is_from": "the Materials Project"}, {"formula": "WMoO4", "space_group": "Cmmm", "share_of_atoms": 0.3, "formation_energy_eV_per_atom": -2.111, "structure_is_by_analogy": true}], "energy_above_that_mixture_meV_per_atom": 31}, "structure": {"cell": {"a": 7.872, "b": 7.859, "c": 15.708}, "sites": [["K", "8f", 0.2522, 0.2496, 0], ["Na", "8f", 0.2602, 0.2498, 0.2522], ["W", "2a", 0, 0, 0.1267], ["W", "2a", 0, 0, 0.3735], ["W", "2a", 0, 0, 0.6257], ["W", "2a", 0, 0, 0.8727], ["W", "2b", 0.5, 0, 0.1273], ["W", "2b", 0.5, 0, 0.6273], ["Mo", "2b", 0.5, 0, 0.3747], ["Mo", "2b", 0.5, 0, 0.8754], ["O", "2a", 0, 0, 0.0025], ["O", "2a", 0, 0, 0.2466], ["O", "2a", 0, 0, 0.5039], ["O", "2a", 0, 0, 0.7495], ["O", "2b", 0.5, 0, 0.0073], ["O", "2b", 0.5, 0, 0.2465], ["O", "2b", 0.5, 0, 0.5081], ["O", "2b", 0.5, 0, 0.7459], ["O", "4c", 0.2377, 0, 0.3727], ["O", "4c", 0.2385, 0, 0.8733], ["O", "4c", 0.2439, 0, 0.6289], ["O", "4c", 0.2522, 0, 0.128], ["O", "4d", 0, 0.2454, 0.8728], ["O", "4d", 0, 0.2462, 0.6273], ["O", "4e", 0.5, 0.2461, 0.1291], ["O", "4e", 0.5, 0.2497, 0.8728]], "relaxed_in": "r²SCAN+U (U = 3 eV on W and 2.7 eV on Mo)", "before_relaxation": {"source": "a calculated one from the Materials Project", "space_group": "Pmm2", "cell": {"a": 4.003, "b": 8.025, "c": 8.015}, "sites": [["K", "2g", 0, 0.2517, 0], ["Na", "2g", 0, 0.2518, 0.4994], ["W", "1c", 0.5, 0, 0.2513], ["W", "1c", 0.5, 0, 0.7481], ["W", "1d", 0.5, 0.5, 0.7482], ["Mo", "1d", 0.5, 0.5, 0.2512], ["O", "1a", 0, 0, 0.2524], ["O", "1a", 0, 0, 0.7468], ["O", "1b", 0, 0.5, 0.2526], ["O", "1b", 0, 0.5, 0.7464], ["O", "1c", 0.5, 0, 0.5003], ["O", "1c", 0.5, 0, 0.9988], ["O", "1d", 0.5, 0.5, 0.508], ["O", "1d", 0.5, 0.5, 0.9897], ["O", "2h", 0.5, 0.2398, 0.2527], ["O", "2h", 0.5, 0.2407, 0.7467]]}}, "notes_on_the_results": {"notes": ["The crystal's structure is within 0.1 Å of space group Pmm2.", "The crystal's relaxation began in space group Pmm2 with 20 atoms in the primitive cell, and didn't keep that symmetry.", "Through its 12 O, Na shares faces with 4 Na, 6 W and 2 Mo, and corners with 4 Na. Through their 6 O, W1 and W3 each share faces with 4 Na, and corners with 6 W (W–O–W 178 to 180°). Through their 6 O, W2 and W4 to W6 each share faces with 4 Na, and corners with 4 W (W–O–W 178 to 180°) and 2 Mo. Through its 6 O, each Mo shares faces with 4 Na, and corners with 4 W and 2 Mo (Mo–O–Mo 178°). That count leaves out K.", "The magnetic order is undecided, since an order that lay near or below parallel spins in rougher runs has no final run on this structure.", "Occupations of the d shells' natural orbitals, out of 1 for each spin, with U = 2.7 eV on Mo and 3 eV on W: W2, majority 0.86, 0.38 × 2, 0.37, 0.33 and minority 0.36, 0.32, 0.29, 0.28, 0.27; W4, majority 0.42, 0.39, 0.38 × 2, 0.36 and minority 0.43, 0.38, 0.36, 0.32, 0.31; W1, majority 0.86, 0.37, 0.36, 0.34, 0.33 and minority 0.35 × 2, 0.33, 0.27, 0.26; W3, majority 0.42, 0.40, 0.37 × 2, 0.32 and minority 0.41, 0.37 × 3, 0.34. Other sites are left out.", "The electrons with a U may settle in several states, and this is the lowest that a search found in this cell. The orbitals with a U have less symmetry than the starting structure, and the atoms were free to follow.", "The crystal comes out as a metal with its U, which suits insulators: a U favours moments, and an order of charges or orbitals that would open a gap can be missed."]}, "run_times": {"relaxation_and_ground_state": ["r²SCAN+U single point, 12 runs (20 atoms): from 30 s (72 k-points, light settings) to 6.3 min (80 k-points, spin-polarised, light settings) on 4 vCPUs (Intel Xeon), summing to 24 min.", "r²SCAN+U single point, 12 runs (spin-polarised): from 29 s (40 atoms, 3×3×3 k-mesh, light settings) to 6.3 min (40 atoms, 200 k-points) on 16 vCPUs (Intel Xeon), summing to 19 min.", "r²SCAN+U search for the lowest filling of the orbitals, 2 runs (spin-polarised, light settings): 7.3 min (20 atoms, 12 k-points) and 17 min (40 atoms, 6 k-points) on 4 vCPUs (Intel Xeon).", "r²SCAN+U relaxation, 8 runs (spin-polarised): from 86 s (20 atoms, 400 k-points, 5 steps) to 12 min (40 atoms, 200 k-points, 16 steps) on 16 vCPUs (Intel Xeon), summing to 47 min.", "r²SCAN+U single point, 6 runs (40 atoms, spin-polarised, light settings): from 35 s (3×3×3 k-mesh) to 6.7 min (36 k-points) on 16 vCPUs, summing to 13 min.", "r²SCAN+U single point with band energies (40 atoms, 200 k-points, bands at 122 k-points, spin-polarised): 3.7 min on 16 vCPUs (Intel Xeon).", "r²SCAN+U single point with density of states (40 atoms, 36 k-points, 288-point k-mesh for the density of states, spin-polarised): 79 s on 16 vCPUs (Intel Xeon).", "r²SCAN+U+SOC single point with density of states (40 atoms, 36 k-points, 288-point k-mesh for the density of states): 2.3 min on 16 vCPUs (AMD EPYC).", "Together these used 26 vCPU-hours."]}}